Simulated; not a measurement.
{"formula": "Rb2Cd2Si2O7", "space_group": "P-31m", "property": "effective masses", "method": {"name": "r²SCAN without spin–orbit coupling or phonons, as the bare bands' conductivity masses, averaged over each edge's carriers at 300 K", "program": "The DFT code and BoltzTraP2 26.3.1", "known_error": "In our tests against HSE06 with spin–orbit coupling, r²SCAN's mean masses were 8% off for the electrons of 12 semiconductors and 13% off for the holes of nine, which were mostly too light."}, "notes": ["A carrier's mass is the harmonic mean over directions.", "The distance to the next band is the least at one k-point, among the states within 0.1 eV of the edge.", "Coordinates of k are in the reciprocal axes of the conventional cell.", "The remaining notes are on the crystal's structure and ground state.", "The gap in r²SCAN is typically 20 to 30% too narrow, by our tests."], "values": {"electron_mass_mₑ": 0.41, "electron_masses_by_direction_mₑ": {"in the ab plane": 0.4, "along c": 0.43}, "electron_density_of_states_mass_mₑ": 0.4, "effective_density_of_conduction_states_at_300_K_per_cm3": 6.4e+18, "conduction_bottom_at": "Γ", "distance_to_the_next_conduction_band_eV": 3.78, "hole_mass_mₑ": 2.2, "hole_masses_by_direction_mₑ": {"in the ab plane": 1.6, "along c": 8.6}, "hole_density_of_states_mass_mₑ": 3.7, "effective_density_of_valence_states_at_300_K_per_cm3": 1.8e+20, "valence_top_at": "near k = (0.33, 0.33, 0.49)", "distance_to_the_next_valence_band_eV": 0.26}, "structure": {"cell": {"a": 5.421, "c": 6.894}, "sites": [["Rb", "2c", "1/3", "2/3", 0], ["Cd", "2d", "1/3", "2/3", 0.5], ["Si", "2e", 0, 0, 0.2469], ["O", "1a", 0, 0, 0], ["O", "6k", 0.2911, 0, 0.3071]], "relaxed_in": "r²SCAN", "starting_structure": "a calculated one, made by putting other elements into a structure from the Materials Project or the Crystallography Open Database and relaxing it with the learned potential PET-OMat"}, "ground_state": {"method": "r²SCAN", "program": "dft", "energy_above_hull_meV_per_atom": 21, "magnetic_order": "none"}, "run_times": {"this_property": ["r²SCAN single point with band energies, 3 runs (13 atoms, 81 k-points): from 13 s (bands at 1 k-point) to 17 s (bands at 40 k-points) on 4 vCPUs (Intel Xeon), summing to 46 s.", "r²SCAN single point with band energies, 4 runs (13 atoms, 81 k-points): from 10 s (bands at 320 k-points) to 14 s (bands at 226 k-points) on 16 vCPUs (Intel Xeon), summing to 48 s.", "BoltzTraP2, band interpolation and Boltzmann transport (13 atoms, 4 bands, 505 irreducible k-points): 14 s on 4 vCPUs (AMD EPYC).", "Together these used 17 vCPU-minutes."]}}